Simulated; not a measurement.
{"formula": "LiTaOsSn", "space_group": "F-43m", "property": "refractive index and optical absorption", "method": {"name": "r²SCAN by independent particles, moved to HSE06's gap, without excitons, local fields, phonons or spin–orbit coupling", "program": "dft", "known_error": "In our tests on 54 crystals with direct gaps over 1.2 eV, it missed the refractive index measured below the gap by 3% on average, while Abbe numbers were about a quarter too high, and absorption near the edge was often only half the measured."}, "notes": ["The onsets share the error of HSE06's gap. In our tests on 13 compounds of Ru, Rh or Os without moments, to which it gave under 2.3 eV, HSE06's gap was always wider than the measured one, by 0.35 eV on average.", "Coordinates of k are in the reciprocal axes of the conventional cell.", "The remaining notes are on the crystal's structure and ground state.", "In an intermetallic compound, boride, carbide or silicide of a transition metal, the gap in r²SCAN can be too wide as well as too narrow."], "caution": "Some of these results are doubtful; see the notes after them.", "structure": {"cell": {"a": 6.32}, "sites": [["Li", "4a", 0, 0, 0], ["Ta", "4c", 0.25, 0.25, 0.25], ["Os", "4b", 0.5, 0.5, 0.5], ["Sn", "4d", 0.75, 0.75, 0.75]], "relaxed_in": "r²SCAN", "starting_structure": "a calculated one from the Open Quantum Materials Database"}, "values": {"refractive_index_at_long_wavelengths": 4.23, "electronic_permittivity": 17.9, "refractive_index_at_589_nm": 6.47, "abbe_number": null, "onset_of_direct_absorption_at_1_per_μm_eV": 2.12, "onset_above_band_gap_eV": 0.9, "onset_of_direct_absorption_at_10_per_μm_eV": 2.14, "direct_absorption_at_589_nm_per_μm": 0, "efficiency_of_an_ideal_solar_cell_0.5_μm_thick_by_direct_absorption_percent": 9.9}, "ground_state": {"method": "r²SCAN", "program": "dft", "energy_above_hull_meV_per_atom": 20, "magnetic_order": "none"}, "notes_on_the_results": {"notes": ["Every transition is moved up by 0.35 eV, which makes the least direct gap 2.12 eV, as in HSE06. The band gap in HSE06 is 1.21 eV, and without phonons nothing is absorbed between the two.", "The transition across r²SCAN's least direct gap, at a point near k = (0.82, 0.47, 0), is allowed: its Kane energy 2|p|²/m is 1.71 eV, as a mean over polarisations.", "Up to 9 eV, the mean ε₂, smoothed by 0.1 eV, has peaks of 33 at 2.6 eV, 19 at 4.8 eV and 14 at 6.5 eV.", "The index rises by 0.2516 from 656 to 486 nm, for an Abbe number of 22.0, which doesn't count, since the crystal absorbs at or near those wavelengths.", "Sunlight (AM1.5G) offers 39.3 mA/cm² above the band gap of 1.21 eV, of which a film 500 nm thick on a mirror, with no reflection at its front, absorbs 12.1 by direct transitions. With only the radiative loss of a perfect absorber with that gap, a film's efficiency would be 9.9%. With so indirect a gap a real film also absorbs with a phonon's help, as silicon does, and could be far more efficient.", "Spin–orbit coupling, which is left out, narrows the least direct gap by 0.31 eV, and may move the onsets by as much. The absorption at 589 nm could then be much stronger. A solar cell's efficiency could be far from this one."]}, "run_times": {"this_property": ["HSE06 single point with band energies (4 atoms, 6×6×6 k-mesh, bands at 5 k-points): 11 s on 16 vCPUs (Intel Xeon).", "r²SCAN single point with independent-particle optics (4 atoms, 7×7×7 k-mesh, 47 bands, k·p interpolation between the k-points): 9 s on 4 vCPUs (AMD EPYC).", "r²SCAN single point with independent-particle optics (4 atoms, 7×7×7 k-mesh, 1 k-point for the optics, 17 empty bands): 3 s on 4 vCPUs (AMD EPYC).", "Together these used 3.7 vCPU-minutes."]}}